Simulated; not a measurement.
{"property": "adsorption energy", "adsorbate": "NMe3", "adsorbate_name": "trimethylamine", "adsorbate_formula": "C3H9N", "surface": "bare Mo(110)", "series": ["Adsorption of ammonia and the methylamines on bare Mo(110), changing the number of methyl groups", "Adsorption of NMe3 on the close-packed faces of bare metals, changing the metal", "Adsorption of NMe3 on the metals, nitrides and oxides that meet in selective deposition, changing the surface"], "definition": "The energy of the slab with one adsorbate, less those of the relaxed clean slab and the free adsorbate, so that a negative one means binding. It has no zero-point, thermal or spin–orbit term.", "method": "Plane-wave PAW DFT, with a dipole correction and Gaussian smearing of 0.2 eV, extrapolated to none. r²SCAN+rVV10 relaxed the slabs at a cutoff of 570 eV with a Γ-centred 3×3 mesh. rev-vdW-DF2 and vdW-DF2 each relaxed the lowest structure and its references again, with no search of its own (so a looser form may be lower in it) and with the slab scaled to its own lattice, at 510 eV (570 for vdW-DF2). The free adsorbate is in a box, at Γ with 0.01 eV of smearing, relaxed from a conformer that the learned potential OrbMol chose. The DFT code's cutoffs are the middle of a smooth edge, and its single points have its search for lower electronic states. The slab's runs have no spin.", "slab": "The slab was cut from the bulk crystal, with 4 atomic layers. The lowest 2 are held at the bulk's places. Its cell has 64 Mo, and one adsorbate on one side, which is 0.89 per nm².", "search": "The learned potential PET-MAD with D3 and another learned potential proposed poses from 240 starts and 48 further moves. DFT took a few steps in 6 trials, and went on to relax 3. The search was for the whole molecule, and didn't look for its reactions, whose products may lie much lower. Starts were put in contact, so a barrier may lie between the gas and a structure here.", "known_errors": "Against 16 measured energies of NH₃ and small organic molecules on Cu, Ag, Au and Pt, r²SCAN+rVV10 failed our check. It missed them by 0.22 eV on average (31% of their mean), always binding too strongly, and changes between like cases by 0.22 eV (42%). The other methods' errors in the energies were 11% in rev-vdW-DF2, 34% in vdW-DF2 and 55% in RPBE (4 cases). Against the RPA on its own structures, on Cu, Ru, Mo and TiN, r²SCAN+rVV10 bound molecules more strongly by 0.42 eV on average (44%, in 38 cases), and atoms and radicals by 0.45 eV (12%, in 17). rev-vdW-DF2 did so by 21% and 13%. In 70 random cases, two searches that were at least as thorough as this one differed by over 0.05 eV in five (by up to 1.2 eV, or about 50%), and in a sixth only one of them found a minimum with the molecule whole. So a lower structure is missed in a few per cent or more. In 25 cases, 1.3 to 2 times the area moved the energy by 0.02 eV on average (1%), and 0.19 at most. On ten metallic faces two more held layers moved CO's and O's energies by 0.06 eV on average (2%), and by 0.13 at most.", "adsorption_energy_eV": {"r²SCAN+rVV10": -1.35, "rev-vdW-DF2": -1.18, "vdW-DF2": -0.84}, "agreement": "The 3 functionals agree on the sign. They span 0.51 eV, or 38% of r²SCAN+rVV10's value.", "log10_of_the_desorption_rate_per_s": {"about": "Only an estimate, which takes the binding energy for the barrier. Its prefactor of 1e16 per second is assumed, and could be off by two or three powers of ten. Each 0.1 eV of error in the energy is about another, and r²SCAN+rVV10 mostly binds too strongly, so the true rate is probably higher, and may lie outside the range. A reaction may come first.", "150 °C": {"r²SCAN+rVV10": 0, "range_over_the_functionals": [0, 6]}, "300 °C": {"r²SCAN+rVV10": 4, "range_over_the_functionals": [4, 9]}}, "in_r²SCAN+rVV10": {"geometry": {"about": "A bond here is a distance within 0.4 Å of the sum of two covalent radii, or 0.3 Å with H.", "binding": "Its N is bonded to 1 Mo of the surface.", "bonds_to_the_surface": {"adsorbate N (which had bonds to 3 C) to surface Mo": {"ang": [2.4], "bond_index_ICOBI": [0.29]}}, "height_of_its_lowest_N_over_the_outermost_Mo_ang": 2.52, "its_most_changed_bonds_free_and_adsorbed_ang": {"C–N": [[1.449, 1.479], [1.449, 1.477], [1.45, 1.477]]}, "angles_free_and_adsorbed_deg": {"at its bonded N": [[110.8, 110.8, 110.8], [107.3, 107.7, 107.8]]}, "largest_move_in_the_slab_but_for_H_ang": {"Mo": 0.14}, "shortest_distance_to_its_periodic_images_ang": 6.74}, "parts_of_the_energy_eV": {"straining_the_slab": 0.1, "straining_the_adsorbate": 0.06, "joining_the_two_in_those_shapes": -1.51}, "rVV10's_term_within_the_whole_eV": -0.45, "bader_charges_e": {"net_on_the_adsorbate's_atoms": -0.03, "at_its_closest_bonds_before_and_after": {"adsorbate N (which had bonds to 3 C)": [-1.03, -1.06], "surface Mo": [-0.07, 0.18]}}, "dipole_of_the_free_adsorbate_debye": 0.49, "work_function_clean_and_covered_eV": [4.74, 3.71], "d_band_centre_of_the_clean_site_from_the_fermi_level_eV": {"Mo": -0.22}, "other_relaxed_structures": [{"binding": "Its H is near enough to the surface's Mo for a long or partial bond.", "closest_bonds": ["adsorbate H (which had bonds to 1 C) to surface Mo, 2.29 Å"], "energy_from_the_same_zero_eV": -0.75}], "structure": {"about": "In Å, from the slab's nearest atom, with z along the outward normal.", "cell_ang": [[10.891, 0.0, 0.0], [-3.63, 10.268, 0.0], [0.0, 0.0, 28.0]], "adsorbate": ["C 0.11 -1.53 2.87", "N 0.19 -0.13 2.39", "C -0.89 0.63 3.04", "C 1.48 0.42 2.87", "H -0.85 -1.96 2.59", "H 0.93 -2.12 2.42", "H 0.23 -1.56 3.96", "H -0.85 1.68 2.73", "H -0.79 0.57 4.13", "H -1.86 0.22 2.74", "H 2.31 -0.14 2.42", "H 1.55 0.33 3.96", "H 1.55 1.47 2.59"], "nearest_atoms_of_the_slab": ["Mo 0.00 0.00 0.00", "Mo 2.75 -0.01 -0.15", "Mo 0.92 -2.59 -0.15", "Mo 1.83 2.58 -0.15", "Mo -1.82 -2.59 -0.15", "Mo -0.89 2.56 -0.15", "Mo -2.71 -0.01 -0.15", "Mo 3.65 -2.58 -0.14", "Mo 5.46 -0.01 -0.14", "Mo 1.83 -5.15 -0.14"]}}, "as_the_other_functionals_relaxed_it": {"rev-vdW-DF2": {"lattice_longer_by_percent": 0.1, "bond_from_its_N_to_Mo_ang": 2.42}, "vdW-DF2": {"lattice_longer_by_percent": 2.7, "bond_from_its_N_to_Mo_ang": 2.59}}, "orbital_levels_from_the_vacuum_eV": {"about": "An empty level within 1.2 eV of the vacuum is left out.", "r²SCAN+rVV10": {"free_adsorbate": {"highest_filled": -5.11}}}, "runs_below": "They are those on the slab with its adsorbate, and any that ran out of memory. The references' had like inputs, and are left out with their warnings. The first steps were stopped after six on purpose, which the DFT code can call a failure.", "run_times": ["relaxations with a learned potential, and not DFT (77 atoms): 13 s on one shared H100.", "search for poses with the learned potential PET-MAD-S 1.6.0 and D3 (77 atoms): 855 s on 16 vCPUs (AMD EPYC).", "r²SCAN+rVV10 first steps from several poses in the DFT code, 2 runs (77 atoms): 1,027 to 2,071 s each on 8 vCPUs (AMD EPYC).", "r²SCAN+rVV10 relaxation, 3 runs (77 atoms): 199 to 825 s each on 8 vCPUs (AMD EPYC).", "run in the DFT code that needed more memory, 2 runs: 310 to 539 s each on 8 vCPUs (AMD EPYC).", "r²SCAN+rVV10 single point (77 atoms): 494 s on 16 vCPUs (AMD EPYC).", "r²SCAN+rVV10 single point, 2 runs (77 atoms): 407 to 410 s each on 8 vCPUs (AMD EPYC).", "rev-vdW-DF2 relaxation (77 atoms): 1,187 s on 8 vCPUs (AMD EPYC).", "rev-vdW-DF2 single point (77 atoms): 131 s on 8 vCPUs (AMD EPYC).", "vdW-DF2 relaxation (77 atoms): 1,667 s on 8 vCPUs (AMD EPYC).", "vdW-DF2 single point (77 atoms): 86 s on 16 vCPUs (AMD EPYC)."]}